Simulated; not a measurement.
{"formula": "RbKNa2S2", "space_group": "P4mm", "property": "spin–orbit splittings at the band edges", "method": {"name": "r²SCAN with spin–orbit coupling", "program": "dft", "known_error": "In our tests on 11 semiconductors with no atom heavier than tellurium, r²SCAN's split-off energies were typically 5% under the measured ones (in Carrier and Wei, arXiv:cond-mat/0403409), while its gaps are usually too narrow, and its spin splittings have had only one test against measurement (Sakano et al., arXiv:1205.3005)."}, "notes": ["The bands, and so the gap, were made self-consistent with spin–orbit coupling, with no atom moved.", "The remaining notes are on the crystal's structure and ground state.", "The gap in r²SCAN+rVV10 is typically 20 to 30% too narrow, by our tests."], "structure": {"cell": {"a": 4.61, "c": 7.435}, "sites": [["Rb", "1a", 0, 0, 0], ["K", "1b", 0.5, 0.5, 0.2956], ["Na", "2c", 0.5, 0, 0.6475], ["S", "1a", 0, 0, 0.437], ["S", "1b", 0.5, 0.5, 0.8594]], "relaxed_in": "r²SCAN+rVV10", "starting_structure": "a calculated one from the Open Quantum Materials Database"}, "values": {"r²SCAN_gap_without_the_coupling_eV": 3.08, "r²SCAN_gap_with_the_coupling_eV": 3.05, "valence_top_at": "Z", "conduction_bottom_at": "Γ", "valence_spin_splitting_meV": 0, "valence_spin_splitting_coefficient_α_eV_Å": "under 0.05", "conduction_spin_splitting_meV": 0, "conduction_spin_splitting_coefficient_α_eV_Å": "under 0.05"}, "ground_state": {"method": "r²SCAN+rVV10", "program": "dft", "energy_above_hull_meV_per_atom": 9, "magnetic_order": "none"}, "notes_on_the_results": {"notes": ["Without the coupling, neither edge is a threefold level that lies clear of the other bands, so no split-off energy is given.", "Spins at the valence edge: the band's two branches lie within 1 meV of each other. Near Z they have no splitting that is linear in k, or one with a coefficient under 0.05 eV Å.", "Spins at the conduction edge: the band's two branches lie within 1 meV of each other. Near Γ they have no splitting that is linear in k, or one with a coefficient under 0.05 eV Å."]}, "run_times": {"this_property": ["r²SCAN single point, 2 runs (6 atoms): 3 s (75 k-points) and 8 s (256 k-points) on 4 vCPUs (AMD EPYC).", "r²SCAN single point with band energies, 2 runs (6 atoms, 75 k-points): 6 s (bands at 12 k-points) and 10 s (bands at 63 k-points) on 4 vCPUs (AMD EPYC).", "r²SCAN+SOC single point with band energies (6 atoms, 75 k-points, with a search for the band edges over many further k-points): 12 s on 16 vCPUs (AMD EPYC).", "Together these used 5.0 vCPU-minutes."]}}